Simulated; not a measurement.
{"formula": "BaPbSn2Se4", "space_group": "P2/m", "property": "Mössbauer parameters", "of": {"nucleus": "119Sn"}, "method": {"name": "r²SCAN+rVV10", "program": "dft", "known_error": "In our tests its isomer shifts missed 27 measured ones by 0.12 mm/s on average, and its splittings were typically a quarter off, and too large for tin(II)."}, "notes": ["The parameters are for atoms at rest. Velocities are for the γ ray of 23.87 keV. The splitting has the sign of eQVzz, for the excited level's tabulated quadrupole moment Q of −132 mb (Stone, IAEA, INDC(NDS)-0833, 2021). A site's number counts its element's sites in the structure's order.", "The isomer shift is against CaSnO₃ or SnO₂, from the density at the nucleus by a straight line that is fitted to the measured shifts of 27 sites. How well it ranks similar crystals hasn't been tested.", "Spin–orbit coupling is left out, which can move the gradients at and beside Pb and Sn. In our tests it moved some heavy elements' by next to nothing, and Bi's in Bi₂Se₃ by over half.", "The remaining notes are on the crystal's structure and ground state.", "The ground state's two gaps alone don't show whether spin–orbit coupling has inverted the bands.", "Without spin–orbit coupling, the gap in r²SCAN+rVV10 of a compound of Pb, Bi or Po can be far wider than the real one, as it is in PbTe and Bi₂Te₃.", "With spin–orbit coupling a gap in r²SCAN+rVV10 is usually too narrow, unless the bands are inverted, so it needn't be nearer the real one than the gap without."], "structure": {"cell": {"a": 7.572, "b": 4.376, "c": 7.612, "beta": 109.3}, "sites": [["Ba", "1a", 0, 0, 0], ["Pb", "1e", 0.5, 0.5, 0], ["Sn", "1f", 0, 0.5, 0.5], ["Sn", "1g", 0.5, 0, 0.5], ["Se", "2m", 0.2519, 0, 0.7378], ["Se", "2n", 0.2611, 0.5, 0.267]], "relaxed_in": "r²SCAN+rVV10", "starting_structure": "a calculated one from the Alexandria database"}, "values": {"sites": {"Sn1": {"isomer_shift_mm_per_s": 3.79, "quadrupole_splitting_mm_per_s": 0.09, "Vzz_1e21_V_per_m2": -0.95, "asymmetry": 0.71, "Vzz_axis": "at 26° to its shortest bond (to Se)"}, "Sn2": {"isomer_shift_mm_per_s": 4.01, "quadrupole_splitting_mm_per_s": -0.04, "Vzz_1e21_V_per_m2": 0.48, "asymmetry": 0.74, "Vzz_axis": "at 81° to its shortest bond (to Se)"}}, "mean_isomer_shift_mm_per_s": 3.9}, "ground_state": {"method": "r²SCAN+rVV10", "program": "dft", "energy_above_hull_meV_per_atom": 80, "magnetic_order": "none"}, "notes_on_the_results": {"notes": ["By Löwdin's projections, Sn1's valence shell holds 1.90 s and 1.66 p electrons, of which the p orbital along the axis of Vzz holds 0.56 electrons, and the two across it 0.55 each on average; Sn2's valence shell holds 1.93 s and 1.63 p electrons, of which the p orbital along the axis of Vzz holds 0.54 electrons, and the two across it 0.55 each on average. These counts move charge from anions to cations, so they compare only between sites with like neighbours, and to about 0.03 electron. In our tests an imbalance of under 0.2 electron followed the gradient poorly. In a few test crystals an s electron was worth about +3.6 mm/s of shift, and a p electron −0.4."]}, "run_times": {"this_property": ["r²SCAN+rVV10 single point with electric field gradients (8 atoms, 144 k-points): 35 s on 4 vCPUs (Intel Xeon).", "r²SCAN+rVV10 single point (8 atoms, 144 k-points): 49 s on 4 vCPUs (Intel Xeon).", "Together these used 5.6 vCPU-minutes."]}}